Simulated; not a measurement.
{"formula": "Sr2CaS3", "space_group": "P-3m1", "property": "dielectric response", "method": {"name": "r²SCAN perturbation theory for the field, and r²SCAN+rVV10 finite displacements for the vibrations, at 0 K", "program": "dft", "known_error": "In our tests against measurements, in r²SCAN, electronic permittivities of main-group and closed-shell compounds were typically 4% too high (65 crystals), and static ones under 20 were 4% off (85, mostly measured at room temperature)."}, "notes": ["The indices and the reflectance, at normal incidence, hold well below the gap and above the vibrations, and the polarisability is by Clausius and Mossotti's relation. A single permittivity is a mean over directions, and the single index and the reflectance follow from the mean electronic permittivity. The principal indices are listed lowest first, and the birefringence is their spread.", "Tensors have x along a and y in the plane of a and b, and a Born tensor is that of the atom at its site's listed position, with a row for each direction of the field. An element's sites are numbered in the structure's order.", "The listed frequencies are harmonic, at Γ and transverse, with each degenerate set given once. Stability away from Γ wasn't calculated.", "The remaining notes are on the crystal's structure and ground state.", "The gap in r²SCAN+rVV10 is typically 20 to 30% too narrow, by our tests."], "structure": {"cell": {"a": 4.173, "c": 10.232}, "sites": [["Sr", "2d", "1/3", "2/3", 0.3278], ["Ca", "1a", 0, 0, 0], ["S", "1b", 0, 0, 0.5], ["S", "2d", "1/3", "2/3", 0.845]], "relaxed_in": "r²SCAN+rVV10", "starting_structure": "a calculated one from the Open Quantum Materials Database"}, "values": {"static_permittivity": 10.4, "electronic_permittivity": 4.41, "ionic_permittivity": 5.97, "refractive_index": 2.1, "principal_refractive_indices": [2.099, 2.099, 2.101], "birefringence": 0.001, "reflectance_below_the_gap": 0.126, "electronic_polarisability_Å3_per_formula_unit": 19.6, "static_permittivity_tensor": [[10.4, 0, 0], [0, 10.4, 0], [0, 0, 10.3]], "electronic_permittivity_tensor": [[4.41, 0, 0], [0, 4.41, 0], [0, 0, 4.41]], "born_charges_e": [{"site": "Sr", "mean": 2.37, "tensor": [[2.33, 0, 0], [0, 2.33, 0], [0, 0, 2.43]]}, {"site": "Ca", "mean": 2.32, "tensor": [[2.38, 0, 0], [0, 2.38, 0], [0, 0, 2.19]]}, {"site": "S1", "mean": -2.36, "tensor": [[-2.33, 0, 0], [0, -2.33, 0], [0, 0, -2.42]]}, {"site": "S2", "mean": -2.34, "tensor": [[-2.36, 0, 0], [0, -2.36, 0], [0, 0, -2.31]]}], "infrared_active_frequencies_cm-1": [117, 175, 198, 209, 211, 297], "permittivity_that_each_adds": [0.04, 0.51, 1.65, 2.31, 1.45, 0.02], "other_optical_frequencies_cm-1": [95, 151, 197, 276], "highest_polar_longitudinal_frequency_cm-1": 320}, "ground_state": {"method": "r²SCAN+rVV10", "program": "dft", "energy_above_hull_meV_per_atom": 12, "magnetic_order": "none"}, "notes_on_the_results": {"notes": ["Of the 5.97 that the ions add to the mean permittivity, 2.31 comes from the vibration at 209 cm⁻¹ (kinetic energy 64% S and 34% Ca), 1.65 from that at 198 cm⁻¹ (83% S and 17% Sr) and 1.45 from that at 211 cm⁻¹ (63% S and 31% Ca). The lowest vibration that adds 0.1 or more is at 175 cm⁻¹ (47% S, 32% Sr and 21% Ca), and adds 0.51. The polar vibrations' mean frequency, weighted by what each adds and taken over inverse squares, is 203 cm⁻¹.", "The lowest optical vibration's kinetic energy is 90% Sr, and the highest one's 60% S and 35% Ca.", "The structure's symmetry forbids piezoelectricity."]}, "run_times": {"this_property": ["r²SCAN+rVV10 finite-difference Γ-point phonons with their ground state (6 atoms, 72 k-points): 18 s on 16 vCPUs (AMD EPYC).", "r²SCAN DFPT permittivity and Born charges with their ground state (6 atoms, 72 k-points, further k-points of its own for the field's response): 18 s on 4 vCPUs (AMD EPYC).", "Together these used 6.0 vCPU-minutes."]}}